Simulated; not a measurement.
{"formula": "CdRhPuO6", "space_group": "P-31c", "property": "refractive index and optical absorption", "method": {"name": "r²SCAN by independent particles, moved to HSE06's gap, without excitons, local fields, phonons or spin–orbit coupling", "program": "dft", "known_error": "We have no test on magnets, and in our tests on 54 other crystals with direct gaps over 1.2 eV, it missed the refractive index measured below the gap by 3% on average."}, "notes": ["Spin–orbit coupling, which is left out, splits a partly filled f shell, and may change the gap and this spectrum markedly.", "The onsets share the error of HSE06's gap. We have no test on such magnets, and in our tests on four magnetic dioxides of actinides HSE06 missed the measured gap by 0.3 eV on average.", "The remaining notes are on the crystal's structure and ground state.", "A partly filled 5f shell has several states in r²SCAN, and a calculation can end in one that is up to 0.1 eV per atom above the lowest, with another gap and another ranking of the magnetic orders.", "r²SCAN puts the filled 5f levels of plutonium too high and the empty ones too low, so the real gap may be much wider than r²SCAN's, as it was by 1.5 to 2 eV in our tests of three dioxides.", "With spin–orbit coupling a gap in r²SCAN is usually too narrow, so it needn't be nearer the real one than the gap without.", "r²SCAN can choose the wrong magnetic order, or give one to a crystal that really has none."], "caution": "Some of these results are doubtful; see the notes after them.", "values": {"refractive_index_at_long_wavelengths": 2.79, "electronic_permittivity": 7.81, "refractive_index_at_589_nm": 3.07, "refractive_index_at_589_nm_by_polarisation": {"across c": 3.23, "along c": 2.72}, "birefringence_at_long_wavelengths": 0.592, "birefringence_at_589_nm": 0.505, "abbe_number": null, "onset_of_direct_absorption_at_1_per_μm_eV": 1.79, "onset_above_band_gap_eV": 0.1, "onset_of_direct_absorption_at_10_per_μm_eV": 1.82, "direct_absorption_at_589_nm_per_μm": 16, "efficiency_of_an_ideal_solar_cell_0.5_μm_thick_by_direct_absorption_percent": 25.5}, "structure": {"cell": {"a": 5.188, "c": 9.977}, "sites": [["Cd", "2b", 0, 0, 0], ["Rh", "2c", "1/3", "2/3", 0.25], ["Pu", "2d", "2/3", "1/3", 0.25], ["O", "12i", 0.0025, 0.3524, 0.138]], "relaxed_in": "r²SCAN", "starting_structure": "a calculated one from the Alexandria database"}, "ground_state": {"method": "r²SCAN", "program": "dft", "energy_above_hull_meV_per_atom": 56, "magnetic_order": "antiferromagnetic", "kind_of_order_is_decided_in_this_method": false}, "notes_on_the_results": {"notes": ["Every transition is moved up by 0.96 eV, which makes the least direct gap 1.79 eV, as in HSE06. The band gap in HSE06 is 1.70 eV, and without phonons nothing is absorbed between the two.", "The transition across r²SCAN's least direct gap, at Γ, is forbidden or nearly so: its Kane energy 2|p|²/m is under 0.01 eV. The first transition at that point whose mean Kane energy is 1 eV or more lies 2.29 eV higher. But absorption is strong just above that gap, so the transition across the least direct gap doesn't describe the edge.", "The polarisations' onsets lie close together: their spread, from where one reaches 1 per μm to where all do, is 0.02 eV.", "Up to 9 eV, the mean ε₂, smoothed by 0.1 eV, has 7 peaks, of which the lowest in energy and the most prominent are 5.5 at 2.0 eV, 6.3 at 2.4 eV, 6.1 at 4.3 eV and 7.1 at 6.4 eV.", "Light of 589 nm lies above the direct gap, so the index there is the real part of a complex one, which we haven't tested and which can change fast with the wavelength. The mean index doesn't rise from 656 nm to 486, where it is 3.28 and 2.67, so it has no Abbe number.", "Sunlight (AM1.5G) offers 22.6 mA/cm² above the band gap of 1.70 eV, of which a film 500 nm thick on a mirror, with no reflection at its front, absorbs 19.9 by direct transitions. With only the radiative loss of a perfect absorber with that gap, a film's efficiency would be 25.5%. That is as uncertain as the absorption near the edge.", "The shift exceeds the gap that it corrects, so the strength of the absorption near the edge is uncertain. Where that absorption is strong, the index is uncertain too, even at long wavelengths. In a magnet one shift for all transitions is crude, and those within an ion's own shell, which colour many such crystals, are missing. With Pu, spin–orbit coupling could lower the edge by anything from almost nothing to about 1.2 eV, and no value from this spectrum is corrected for that. If p, d or f levels of Pu form a band edge, spin–orbit coupling mixes them, which can brighten a weak or forbidden transition, though not one that parity forbids. r²SCAN misplaces the f levels of Pu, so the transitions from or to them are unreliable.", "The remaining notes are on the crystal's structure and ground state.", "The ground state's moments on plutonium are the spins alone, without the orbital moments that spin–orbit coupling brings. The real moments on plutonium, and their order, may be quite different, or they may vanish.", "The magnetic order is undecided, since the lowest states are too close to rank with confidence."]}, "run_times": {"this_property": ["HSE06 single point with band energies, 2 runs (18 atoms, 48 k-points, bands at 4 k-points, spin-polarised): 6.9 to 8.2 min each on 16 vCPUs (Intel Xeon).", "PBEsol+U single point, 2 runs (18 atoms, 12 k-points, spin-polarised): 15 to 24 s each on 4 vCPUs (Intel Xeon).", "PBEsol+U search for the lowest filling of the orbitals (18 atoms, 12 k-points, spin-polarised, light settings): 2.8 min on 4 vCPUs (Intel Xeon).", "r²SCAN single point with independent-particle optics, 2 runs (18 atoms, 196 k-points, spin-polarised): 68 s (1 k-point for the optics, 58 empty bands) and 14 min (86 empty bands, k·p interpolation between the k-points) on 16 vCPUs (Intel Xeon).", "Together these used 8.2 vCPU-hours."]}}